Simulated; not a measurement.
{"formula": "CeCoH6", "space_group": "R-3m", "property": "Bader charges", "method": {"name": "r²SCAN, with Bader's analysis of the density", "program": "our DFT code", "known_error": "In our tests on over 100 crystals, our DFT code's and VASP's mean charges of an element differed by 0.01 e in the median, and by about 0.3 e at most, in perchlorates, where our DFT code's match a calculation with all the electrons."}, "notes": ["A Bader charge is not an oxidation state: in a salt it's usually smaller, and in an alloy it also counts how the atoms share the space.", "Our own script averages the atoms' charges, and gives any maximum of the density on a bond between two like atoms of a non-metal or metalloid to those atoms.", "The remaining notes are on the crystal's structure and ground state.", "r²SCAN leaves the 4f electron of trivalent Ce at the Fermi level, which can make an insulator a metal. A partly filled 4f shell has several states in r²SCAN, and a calculation can end in one that is up to 0.1 eV per atom above the lowest.", "Beside the open 4f shell of trivalent Ce, Eu or Yb, the gap in r²SCAN usually opens at the 4f levels, and was 4 to 8 times too narrow in our tests on five oxides.", "r²SCAN can choose the wrong magnetic order, or give one to a crystal that really has none."], "caution": "The crystal's structure or ground state is in some doubt; see the notes after the results.", "values": {"mean_charges_e": {"Ce": 1.97, "Co": 0.35, "H": -0.39}, "mean_basin_volumes_Å3": {"Ce": 18.7, "Co": 10.7, "H": 5.9}}, "structure": {"cell": {"a": 4.479, "c": 11.233}, "sites": [["Ce", "3a", 0, 0, 0], ["Co", "3b", 0, 0, 0.5], ["H", "18h", 0.1697, 0.8303, 0.2402]], "relaxed_in": "r²SCAN", "starting_structure": "a calculated one from the Alexandria database"}, "ground_state": {"method": "r²SCAN", "program": "our DFT code", "energy_above_hull_meV_per_atom": 0, "magnetic_order": "ferromagnetic", "kind_of_order_is_decided_in_this_method": false}, "notes_on_the_results": {"notes": ["The remaining notes are on the crystal's structure and ground state.", "The magnetic order is undecided, since the lowest states are too close to rank with confidence.", "The gap depends on the order: in r²SCAN and on the same k-points, another state, with opposed spins and no net moment, has a gap that is 0.07 eV wider."]}, "run_times": {"this_property": ["Our DFT code, r²SCAN single point with Bader charges (8 atoms, 784 k-points, spin-polarised): 48 s on 4 vCPUs (Intel Xeon)."]}}